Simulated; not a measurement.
{"formula": "NiAl2O4", "space_group": "P4_122", "property": "Bader charges", "method": {"name": "r²SCAN+U (U = 2.4 eV on Ni), with Bader's analysis of the density", "program": "our DFT code", "known_error": "In our tests on over 100 crystals, our DFT code's and VASP's mean charges of an element differed by 0.01 e in the median, and by about 0.3 e at most, in perchlorates, where our DFT code's match a calculation with all the electrons."}, "notes": ["Sites are numbered by element in the order of the structure's list, and are given only where an element's atoms differ by 0.05 e or more.", "A Bader charge is not an oxidation state: in a salt it's usually smaller, and in an alloy it also counts how the atoms share the space.", "Our own script averages the atoms' charges, and gives any maximum of the density on a bond between two like atoms of a non-metal or metalloid to those atoms.", "The remaining notes are on the crystal's structure and ground state.", "In our tests on oxides of divalent Mn or Ni, the gap in r²SCAN with a U was mostly too narrow, by up to 1.8 eV.", "r²SCAN+U can choose the wrong magnetic order, or give one to a crystal that really has none."], "values": {"mean_charges_e": {"Ni": 1.31, "Al": 2.58, "O": -1.62}, "charges_of_unlike_sites_e": {"O1": -1.57, "O2": -1.66}, "mean_basin_volumes_Å3": {"Ni": 8.2, "Al": 3.4, "O": 12.5}}, "structure": {"cell": {"a": 5.699, "c": 7.998}, "sites": [["Ni", "4a", 0, 0.247, 0], ["Al", "4b", 0.5, 0.2457, 0], ["Al", "4c", 0.2551, 0.2551, 0.375], ["O", "8d", 0.0103, 0.2671, 0.7428], ["O", "8d", 0.2662, 0.4915, 0.9883]], "relaxed_in": "r²SCAN+U (U = 2.4 eV on Ni)", "starting_structure": "a calculated one from the Open Quantum Materials Database"}, "ground_state": {"method": "r²SCAN+U", "program": "our DFT code", "energy_above_hull_meV_per_atom": 0, "magnetic_order": "antiferromagnetic"}, "run_times": {"this_property": ["Our DFT code, r²SCAN+U single point with Bader charges (56 atoms, 96 k-points, spin-polarised): 2.0 min on 16 vCPUs (AMD EPYC)."]}}